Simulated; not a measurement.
{"formula": "Ca3SnO", "space_group": "Pm-3m", "property": "core-level shift in X-ray photoemission", "of": {"line": "Sn 3d", "reference": "white tin, in space group 141"}, "method": {"name": "r²SCAN without spin–orbit coupling, with a core electron taken out of one atom in a supercell of 40 atoms, and the valence electrons relaxed (ΔSCF). Our own script subtracts the reference crystal's result", "program": "VASP 6.6.1, with our DFT code and pydefect 0.10.1 for a charged supercell's images", "known_error": "In our tests on 16 lines of oxides with a gap, 11 shifts were 0.4 to 1.5 eV above the measured ones, by 1.1 on average, and the others, which were Ti's and those of the narrow-gap Bi₂O₂Se, were up to 0.8 below them."}, "notes": ["The hole leaves the supercell charged. The screening part includes a correction of +0.11 eV for its periodic images, with the electrons' permittivity of 20.1 that our DFT code gives in r²SCAN.", "Counted from the valence band's top, as the known error's measurements of such crystals are too, a shift tells as much of that top as of the atom's charge. Counted from the Fermi level, as most spectra are, the line would lie higher by up to that top's real distance from the conduction band. The top is r²SCAN's, whose error differs between kinds of state, so a small shift between two crystals with unlike tops may be the functional's.", "A positive shift is a higher binding energy than the reference's. The initial-state part is from the level's depth in the ground state, and the screening part is positive where the hole is screened less well than in the reference. Satellites, vibrations and surfaces are left out.", "The level's depth is from the crystal's own cell, and the screening part from two runs of the supercell with the same settings, with the hole and without. There the hole's atom is a species of its own, and the others may have softer PAW files.", "The reference was calculated at its measured structure.", "The remaining notes are on the crystal's structure and ground state.", "With spin–orbit coupling a gap in r²SCAN is usually too narrow, so it needn't be nearer the real one than the gap without."], "caution": "The crystal's structure or ground state is in some doubt; see the notes after the results.", "values": {"binding_energy_from_the_valence_band_top_eV": 484.34, "binding_energy_shift_eV": -0.56, "initial_state_part_eV": -1.01, "screening_part_eV": 0.45, "counted_from": "the valence band's top", "reference_counted_from": "the Fermi level"}, "structure": {"cell": {"a": 4.817}, "sites": [["Ca", "3c", 0, 0.5, 0.5], ["Sn", "1a", 0, 0, 0], ["O", "1b", 0.5, 0.5, 0.5]], "relaxed_in": "r²SCAN", "starting_structure": "a measured one from the Crystallography Open Database"}, "ground_state": {"method": "r²SCAN", "program": "our DFT code", "energy_above_hull_meV_per_atom": 0, "magnetic_order": "none"}, "notes_on_the_results": {"notes": ["The remaining notes are on the crystal's structure and ground state.", "In r²SCAN, a gap as narrow as this crystal's is often half the real one, or less."]}, "run_times": {"this_property": ["Our DFT code, r²SCAN DFPT permittivity and Born charges with their ground state (5 atoms, 250 k-points, 4,394-point k-mesh for the density and further k-points of its own for the field's response): 62 s on 4 vCPUs (AMD EPYC).", "pydefect, image-charge correction: 2 s on 4 vCPUs (AMD EPYC).", "Its runs, timed or not, include those on its reference."]}}